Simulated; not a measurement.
{"material": "amorphous SiO₂/largely crystalline HfO₂ with an oxide layer of 75% Nb and 25% Li", "family": "dipole layers between amorphous silica and largely crystalline hafnia", "design": {"dopant": "Li", "codopant": "Nb", "share": 75}, "added_cations_1e14_per_cm2": {"Li": 1.81, "Nb": 5.44}, "method": "Learned potentials made this structure. NEP89 quenched the two films, and PET-MAD relaxed them, and then, with every mass set to 25 u, melted the middle of the stack at 5000 K, held it at 3200 K for 4.5 ps, cooled it to 1400 K in 9 ps and then to 100 K, and relaxed it. r²SCAN at 500 eV (PAW, Γ point, dipole correction) then relaxed it for up to 12 steps, towards 0.12 eV/Å. Atoms tagged 0 stayed where the potentials put them, and those tagged 2 moved as one body. The undoped stacks' and crystalline oxides' values were calculated beforehand in the DFT code, with the same PAW files. A threshold shift is the vacuum step of a blank, which is the same stack with a layer of HfO₂, less this stack's.", "check_against_measurements": "This method missed its check: for six elements, differences between mean shifts were 0.32 V off, where 0.25 was allowed and predicting no change gives 0.44. That supports a large change's direction, and not its size. The other quantities are unchecked. No measured shift was compared for Li. No measured shift was compared for Nb.", "limits": "There is no silicon channel, gate metal or fixed charge, and the layer was put at the interface by hand. The potentials have no explicit long-range electrostatics. PET-MAD's energies favour large dipoles more than r²SCAN's do, so it probably exaggerates differences between layers. The slab's free faces can set its gap. The melt's height is fixed by an assumed volume for each oxide, which the added thickness mostly repeats.", "note": "This is one small glass. Its step scatters from glass to glass by 0.6 to 1.2 V, depending on the layer, so only the mean of many is a prediction. A state's shares are as the DFT code divides it among the atoms, and another division would give other shares.", "zero_of_the_shifts": "The blank only adds HfO₂ to HfO₂, which should shift nothing, yet its vacuum step lies 0.26 ± 0.05 V from that of the stack with no layer, for an unknown cause. So the zero of these shifts is unsure by about that much, and those from the blank were mostly more negative than the measured ones.", "threshold_shift_of_all_cells_V": {"mean": -0.38, "standard_error": 0.066, "cells": 128, "mean_from_the_stack_with_no_layer": -0.116}, "r2SCAN": {"vacuum_step_hafnia_less_silica_eV": -1.514, "slab_gap_eV": 2.965, "highest_filled_state_shares": {"O": 0.94, "Si": 0.0, "Hf": 0.05, "Nb": 0.0, "Li": 0.01}, "lowest_empty_state_shares": {"O": 0.3, "Si": 0.01, "Hf": 0.05, "Nb": 0.64, "Li": 0.0}, "threshold_shift_V": 0.284, "largest_force_left_eV_per_angstrom": 0.063, "dopants": {"Li": {"effective_coordination_number": 3.31, "oxygen_bond_angstrom": 1.954, "share_of_its_oxygens_on_Si": 0.0, "share_of_its_oxygens_on_Hf": 0.86}, "Nb": {"effective_coordination_number": 4.44, "oxygen_bond_angstrom": 1.899, "share_of_its_oxygens_on_Si": 0.24, "share_of_its_oxygens_on_Hf": 0.64}}, "Si_O_Si_bridges": 43, "oxygens_on_one_Si": 10, "O_O_bonds": 0}, "structure_from_the_learned_potentials": {"cell_angstrom": [10.5, 10.5, 29.0], "elements": "O Si O O Si Si O O O O O Si O Si O Si O O Si O O O O Si Si O Si O Si O Si O O O Si Si O O Si O O O Si O Si O Si Si Si O O O Si Si O O O Si O O O O O O O Si O O O O O O O O O Hf Hf O O O O O O O O Hf O O O O O O O Hf O O O O O O Hf Hf O O O O Hf O Hf Hf O O O Hf Hf O O O O Hf O O O Hf O Hf O O O Hf Hf Hf O Hf O Hf O Hf Hf Hf Hf O O Hf Nb O O O O O O O Nb O O O O O Li O O O Nb Nb Li Nb Nb O", "tags": "100000110010011000101101101111001010101110010001001100001110001000001010212211122222122112221212211112211111122111121221112122222222221111221111111111111111111111111111", "positions_angstrom": [[8.397, 9.433, 9.485], [5.124, 1.172, 6.079], [5.323, 3.706, 8.417], [8.865, 1.651, 5.782], [7.66, 2.62, 6.301], [10.136, 1.412, 6.752], [3.264, 6.582, 15.644], [3.835, 0.593, 10.152], [8.237, 4.099, 6.049], [4.528, 6.225, 8.423], [0.008, 8.278, 12.209], [8.641, 9.618, 7.909], [7.549, 8.554, 5.058], [3.766, 1.139, 11.686], [3.105, 2.604, 11.761], [0.167, 6.698, 8.443], [8.772, 8.165, 7.207], [3.753, 8.69, 8.884], [2.908, 10.027, 9.31], [9.89, 0.076, 7.631], [9.293, 4.162, 9.875], [5.249, 1.252, 12.35], [0.75, 8.021, 7.647], [9.651, 7.218, 11.388], [0.082, 8.544, 17.233], [2.434, 0.303, 7.943], [7.278, 8.664, 10.378], [8.093, 7.681, 11.356], [2.366, 3.792, 10.919], [3.348, 4.388, 9.811], [5.025, 7.752, 8.468], [9.002, 6.321, 5.239], [6.362, 1.767, 10.097], [10.246, 2.674, 7.781], [9.367, 1.619, 11.75], [6.013, 2.256, 8.614], [0.023, 0.698, 12.395], [3.163, 4.462, 7.02], [10.21, 2.897, 9.388], [2.041, 4.891, 12.031], [6.408, 9.766, 11.154], [3.552, 1.296, 5.699], [1.809, 5.321, 6.718], [2.289, 2.693, 19.148], [9.44, 5.14, 6.267], [1.423, 5.681, 8.271], [2.34, 0.419, 6.333], [8.977, 4.423, 11.444], [8.935, 7.883, 5.599], [7.305, 10.165, 7.185], [1.733, 9.647, 10.395], [9.511, 3.143, 12.293], [4.047, 4.688, 8.412], [1.264, 8.144, 6.098], [5.156, 1.198, 7.717], [0.493, 4.634, 5.997], [6.248, 7.804, 9.51], [6.503, 0.853, 11.422], [9.56, 1.601, 10.139], [9.471, 5.82, 7.745], [0.996, 1.225, 5.928], [10.416, 8.448, 5.194], [9.688, 5.74, 12.03], [2.024, 6.709, 5.851], [6.22, 2.295, 5.589], [6.49, 9.203, 6.136], [7.465, 2.416, 7.905], [5.609, 8.139, 6.992], [10.266, 7.129, 9.906], [2.268, 9.375, 5.811], [1.155, 3.121, 10.067], [5.518, 10.246, 5.402], [4.319, 4.987, 23.892], [0.109, 4.982, 20.314], [6.803, 10.236, 22.125], [8.278, 3.237, 23.512], [6.593, 5.136, 18.457], [2.538, 0.215, 18.556], [7.366, 4.596, 11.649], [1.553, 3.233, 22.126], [4.321, 8.485, 23.889], [6.8, 3.238, 22.129], [9.526, 3.245, 21.924], [4.321, 1.486, 23.889], [1.61, 8.571, 16.638], [5.688, 4.987, 22.419], [4.279, 10.238, 21.932], [10.163, 3.051, 17.993], [3.011, 5.215, 19.342], [1.554, 6.733, 22.128], [1.879, 1.481, 23.939], [9.573, 1.489, 23.878], [5.456, 4.984, 20.285], [0.44, 4.984, 22.411], [7.776, 6.743, 18.07], [7.133, 8.488, 23.94], [1.878, 4.981, 23.941], [8.188, 1.505, 19.832], [5.104, 1.504, 19.947], [9.395, 5.132, 16.04], [6.668, 1.467, 18.604], [0.443, 8.482, 22.409], [4.275, 6.739, 21.934], [4.764, 3.735, 17.996], [2.798, 8.329, 19.9], [5.388, 8.474, 20.308], [3.93, 3.487, 19.841], [2.457, 7.359, 13.458], [3.534, 5.289, 17.167], [0.444, 1.483, 22.408], [7.134, 1.486, 23.939], [7.908, 1.098, 12.166], [7.152, 10.185, 17.944], [4.045, 6.845, 19.917], [9.448, 3.382, 19.826], [1.879, 8.485, 23.94], [1.35, 2.095, 16.505], [6.802, 6.736, 22.13], [1.556, 10.234, 22.123], [8.068, 6.803, 16.044], [3.932, 3.952, 15.554], [1.535, 5.092, 17.258], [9.572, 4.989, 23.885], [5.81, 3.32, 16.055], [9.574, 8.485, 23.88], [8.279, 6.735, 23.513], [4.274, 3.242, 21.934], [9.526, 6.738, 21.924], [7.132, 4.986, 23.942], [3.024, 3.232, 23.518], [8.28, 10.235, 23.51], [5.691, 1.486, 22.418], [9.529, 10.237, 21.924], [3.026, 10.233, 23.515], [4.916, 6.501, 18.122], [2.803, 5.43, 13.79], [1.376, 4.189, 14.714], [9.38, 6.812, 19.766], [3.025, 6.732, 23.518], [5.692, 8.487, 22.417], [9.343, 10.038, 19.851], [8.181, 8.47, 19.964], [0.207, 1.408, 20.117], [3.909, 9.898, 19.802], [5.682, 9.787, 16.512], [10.484, 7.272, 18.219], [7.5, 6.325, 14.093], [9.482, 8.22, 16.084], [8.152, 4.91, 19.751], [5.753, 1.287, 16.479], [4.736, 5.416, 13.142], [6.672, 8.378, 15.909], [1.196, 9.758, 12.317], [6.613, 3.426, 14.232], [0.115, 8.552, 20.41], [10.354, 10.037, 18.004], [4.159, 9.517, 15.251], [2.919, 0.124, 12.579], [6.743, 8.418, 18.867], [6.438, 5.23, 16.354], [4.703, 9.375, 17.979], [7.196, 3.208, 17.764], [6.522, 5.023, 13.3], [1.21, 1.439, 18.296], [2.506, 2.602, 15.12], [2.644, 8.426, 15.073], [0.37, 4.066, 16.358], [1.366, 9.544, 14.198]]}, "structure_after_r2SCAN": {"cell_angstrom": [10.5, 10.5, 29.0], "elements": "O Si O O Si Si O O O O O Si O Si O Si O O Si O O O O Si Si O Si O Si O Si O O O Si Si O O Si O O O Si O Si O Si Si Si O O O Si Si O O O Si O O O O O O O Si O O O O O O O O O Hf Hf O O O O O O O O Hf O O O O O O O Hf O O O O O O Hf Hf O O O O Hf O Hf Hf O O O Hf Hf O O O O Hf O O O Hf O Hf O O O Hf Hf Hf O Hf O Hf O Hf Hf Hf Hf O O Hf Nb O O O O O O O Nb O O O O O Li O O O Nb Nb Li Nb Nb O", "tags": "100000110010011000101101101111001010101110010001001100001110001000001010212211122222122112221212211112211111122111121221112122222222221111221111111111111111111111111111", "positions_angstrom": [[8.388, 9.435, 9.485], [5.124, 1.172, 6.079], [5.323, 3.706, 8.417], [8.865, 1.651, 5.782], [7.66, 2.62, 6.301], [10.136, 1.412, 6.752], [2.987, 6.402, 15.688], [3.823, 0.564, 10.151], [8.237, 4.099, 6.049], [4.528, 6.225, 8.423], [-0.039, 8.266, 12.184], [8.641, 9.618, 7.909], [7.549, 8.554, 5.058], [3.724, 1.111, 11.679], [3.072, 2.576, 11.724], [0.167, 6.698, 8.443], [8.772, 8.165, 7.207], [3.753, 8.69, 8.884], [2.892, 10.013, 9.306], [9.89, 0.076, 7.631], [9.26, 4.149, 9.884], [5.208, 1.234, 12.338], [0.75, 8.021, 7.647], [9.602, 7.192, 11.38], [-0.219, 8.381, 17.241], [2.434, 0.303, 7.943], [7.264, 8.668, 10.371], [8.054, 7.674, 11.352], [2.326, 3.76, 10.888], [3.329, 4.386, 9.808], [5.025, 7.752, 8.468], [9.002, 6.321, 5.239], [6.348, 1.768, 10.098], [10.246, 2.674, 7.781], [9.33, 1.605, 11.743], [6.013, 2.256, 8.614], [-0.01, 0.687, 12.383], [3.163, 4.462, 7.02], [10.173, 2.885, 9.388], [1.909, 4.81, 12.014], [6.382, 9.762, 11.144], [3.552, 1.296, 5.699], [1.809, 5.321, 6.718], [1.973, 2.502, 19.178], [9.44, 5.14, 6.267], [1.423, 5.681, 8.271], [2.34, 0.419, 6.333], [8.907, 4.396, 11.453], [8.935, 7.883, 5.599], [7.305, 10.165, 7.185], [1.705, 9.632, 10.375], [9.479, 3.124, 12.292], [4.047, 4.688, 8.412], [1.264, 8.144, 6.098], [5.156, 1.198, 7.717], [0.493, 4.634, 5.997], [6.245, 7.802, 9.502], [6.47, 0.846, 11.42], [9.512, 1.591, 10.132], [9.471, 5.82, 7.745], [0.996, 1.225, 5.928], [10.416, 8.448, 5.194], [9.604, 5.723, 12.037], [2.024, 6.709, 5.851], [6.22, 2.295, 5.589], [6.49, 9.203, 6.136], [7.465, 2.416, 7.905], [5.609, 8.139, 6.992], [10.238, 7.102, 9.905], [2.268, 9.375, 5.811], [1.139, 3.076, 10.021], [5.518, 10.246, 5.402], [3.944, 4.806, 23.92], [-0.222, 4.799, 20.339], [6.428, 10.055, 22.153], [7.903, 3.055, 23.539], [6.285, 4.964, 18.52], [2.202, 0.037, 18.575], [7.291, 4.498, 11.666], [1.178, 3.052, 22.154], [3.946, 8.304, 23.917], [6.425, 3.056, 22.157], [9.151, 3.064, 21.952], [3.946, 1.305, 23.917], [1.297, 8.422, 16.616], [5.313, 4.806, 22.447], [3.904, 10.057, 21.96], [9.861, 2.887, 18.007], [2.694, 5.02, 19.351], [1.178, 6.552, 22.156], [1.504, 1.3, 23.967], [9.198, 1.307, 23.906], [5.115, 4.807, 20.323], [0.065, 4.802, 22.439], [7.501, 6.544, 18.129], [6.758, 8.306, 23.968], [1.503, 4.8, 23.969], [7.845, 1.345, 19.896], [4.772, 1.329, 19.997], [9.128, 4.954, 16.06], [6.346, 1.301, 18.658], [0.068, 8.301, 22.436], [3.9, 6.557, 21.961], [4.476, 3.539, 18.027], [2.456, 8.156, 19.9], [5.03, 8.285, 20.331], [3.612, 3.292, 19.862], [2.263, 7.211, 13.492], [3.255, 5.101, 17.194], [0.068, 1.301, 22.436], [6.759, 1.304, 23.967], [7.871, 1.087, 12.173], [6.906, 10.029, 18.035], [3.685, 6.661, 19.947], [9.127, 3.202, 19.843], [1.504, 8.303, 23.967], [1.064, 1.939, 16.529], [6.427, 6.555, 22.157], [1.181, 10.052, 22.151], [7.803, 6.618, 16.098], [3.707, 3.782, 15.574], [1.247, 4.931, 17.278], [9.197, 4.807, 23.913], [5.586, 3.161, 16.087], [9.198, 8.304, 23.908], [7.904, 6.553, 23.54], [3.898, 3.06, 21.962], [9.151, 6.556, 21.952], [6.756, 4.805, 23.97], [2.649, 3.051, 23.546], [7.905, 10.053, 23.537], [5.316, 1.304, 22.446], [9.154, 10.056, 21.952], [2.651, 10.051, 23.543], [4.602, 6.33, 18.164], [2.613, 5.274, 13.823], [1.159, 4.044, 14.744], [9.068, 6.638, 19.781], [2.65, 6.551, 23.546], [5.316, 8.305, 22.445], [8.969, 9.853, 19.861], [7.837, 8.276, 20.008], [-0.126, 1.236, 20.134], [3.568, 9.719, 19.829], [5.449, 9.628, 16.564], [10.172, 7.113, 18.229], [7.252, 6.16, 14.134], [9.191, 8.056, 16.084], [7.82, 4.712, 19.814], [5.52, 1.124, 16.507], [4.545, 5.208, 13.169], [6.4, 8.174, 16.03], [1.153, 9.738, 12.296], [6.46, 3.291, 14.287], [-0.236, 8.384, 20.424], [10.025, 9.858, 18.021], [3.954, 9.296, 15.303], [2.871, 0.101, 12.578], [6.399, 8.225, 18.906], [6.165, 5.062, 16.42], [4.431, 9.267, 18.022], [6.907, 3.038, 17.829], [6.346, 4.844, 13.291], [0.876, 1.261, 18.318], [2.267, 2.454, 15.18], [2.412, 8.256, 15.107], [0.107, 3.893, 16.367], [1.284, 9.488, 14.171]]}, "run_times": ["melt and quench of 2 cells with the learned potential PET-MAD, 64 runs (168 atoms): 2,368 to 6,025 s each on 4 vCPUs (AMD EPYC, Intel Xeon).", "r²SCAN relaxation, 128 runs (168 atoms): 86 to 1,017 s each on 16 vCPUs (AMD EPYC, Intel Xeon).", "HSE06 single point, 4 runs (168 atoms): 381 to 480 s each on 16 vCPUs (AMD EPYC)."]}